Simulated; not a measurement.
{"formula": "Ag2InGaS4", "space_group": "I-4", "property": "Seebeck coefficient against doping and temperature", "of": {"carriers": "electrons"}, "method": {"name": "Boltzmann equation at a constant relaxation time, on r²SCAN's bands with spin–orbit coupling", "program": "The DFT code and BoltzTraP2 26.3.1"}, "notes": ["BoltzTraP2 interpolated the bands from 223 k-points that symmetry leaves distinct, and misses further points near the edges by about 1 meV.", "Each mass is that of one parabolic band with as many electrons and the same conductivity or Seebeck coefficient.", "The values without an axis are for grains of all orientations side by side.", "While one sign of carrier conducts, the coefficient depends on how the relaxation time changes with energy, and not on its length. The second set of values has scattering in proportion to the density of states, which in doped crystals missed measurements by more, nearly always falling short, and sometimes had the wrong sign.", "The highest power factor is sought among the dopings of 10¹⁷ to 10²¹ per cm³ that give the coefficient the carriers' own sign, and leave the Fermi level within 0.5 eV of the gap.", "Doping only moves the Fermi level in the static crystal's bands, which is crude at 10²¹ per cm³. Phonon drag and polarons are left out, and whether the crystal can be so doped or so heated isn't calculated.", "The remaining notes are on the crystal's structure and ground state.", "r²SCAN puts Cu's and Ag's filled d levels too high, so such a compound's gap is typically 0.6 to 1.1 eV too narrow, and can close."], "caution": "Some of these results are doubtful; see the notes after them.", "values": {"net_doping_per_cm3": [1e+18, 1e+19, 1e+20, 1e+21], "seebeck_coefficient_microvolt_per_K": {"300 K": [-264, -101, -28, null], "600 K": [-356, -173, -56, null], "900 K": [-413, -224, -83, null]}, "seebeck_coefficient_with_scattering_by_density_of_states_microvolt_per_K": {"300 K": [-212, -63, -7, null], "600 K": [-298, -120, -17, null], "900 K": [-350, -163, -30, null]}, "seebeck_coefficient_by_axis_microvolt_per_K": {"a": {"300 K": [-264, -101, -28, null], "600 K": [-356, -173, -56, null], "900 K": [-413, -224, -83, null]}, "c": {"300 K": [-263, -101, -28, null], "600 K": [-355, -172, -56, null], "900 K": [-412, -223, -83, null]}}, "conductivity_over_relaxation_time_1e18_per_ohm_m_s": {"300 K": [0.16, 1.5, 11, null], "600 K": [0.15, 1.4, 10, null], "900 K": [0.14, 1.3, 10, null]}, "conductivity_over_relaxation_time_by_axis_1e18_per_ohm_m_s": {"a": {"300 K": [0.16, 1.5, 10, null], "600 K": [0.14, 1.4, 10, null], "900 K": [0.13, 1.3, 9.9, null]}, "c": {"300 K": [0.17, 1.6, 11, null], "600 K": [0.15, 1.5, 11, null], "900 K": [0.14, 1.4, 11, null]}}, "undoped_seebeck_coefficient_microvolt_per_K": {"600 K": -752, "900 K": -512}, "undoped_seebeck_coefficient_with_scattering_by_density_of_states_microvolt_per_K": {"600 K": -955, "900 K": -619}, "undoped_seebeck_coefficient_by_axis_microvolt_per_K": {"a": {"600 K": -756, "900 K": -506}, "c": {"600 K": -747, "900 K": -523}}, "undoped_conductivity_over_relaxation_time_1e18_per_ohm_m_s": {"600 K": 7.2e-05, "900 K": 0.0063}, "undoped_conductivity_over_relaxation_time_by_axis_1e18_per_ohm_m_s": {"a": {"600 K": 7e-05, "900 K": 0.0061}, "c": {"600 K": 7.6e-05, "900 K": 0.0065}}, "undoped_carriers_of_each_sign_per_cm3": {"600 K": 430000000000000.0, "900 K": 4.2e+16}, "fermi_level_above_the_conduction_band_bottom_eV": {"300 K": [-0.01, 0.09, 0.38, null], "600 K": [-0.08, 0.06, 0.36, null], "900 K": [-0.18, 0.02, 0.35, null]}, "conductivity_mass_in_electron_masses": {"300 K": [0.17, 0.19, 0.26, null], "600 K": [0.19, 0.2, 0.27, null], "900 K": [0.21, 0.22, 0.28, null]}, "seebeck_mass_in_electron_masses": {"300 K": [0.16, 0.17, 0.2, null], "600 K": [0.17, 0.17, 0.2, null], "900 K": [0.18, 0.18, 0.21, null]}, "highest_power_factor_over_relaxation_time_1e10_W_per_m_K2_s": {"300 K": 1.6, "600 K": 4.3, "900 K": 7.8}, "doping_at_that_power_factor_per_cm3": {"300 K": 6e+18, "600 K": 2e+19, "900 K": 4e+19}, "seebeck_coefficient_at_that_power_factor_microvolt_per_K": {"300 K": -135, "600 K": -134, "900 K": -136}, "gap_of_these_bands_eV": 1.16}, "structure": {"cell": {"a": 5.823, "c": 10.873}, "sites": [["Ag", "2a", 0, 0, 0], ["Ag", "2c", 0, 0.5, 0.25], ["In", "2b", 0, 0, 0.5], ["Ga", "2d", 0, 0.5, 0.75], ["S", "8g", 0.2244, 0.2653, 0.6316]], "relaxed_in": "r²SCAN", "starting_structure": "a calculated one from the Materials Project"}, "ground_state": {"method": "r²SCAN", "program": "dft", "energy_above_hull_meV_per_atom": 0, "magnetic_order": "none"}, "notes_on_the_results": {"notes": ["The bands have a gap of 1.16 eV, against a gap of 1.17 eV without spin–orbit coupling.", "Within 0.3 eV of their bottom, the conduction bands have minima at Γ (one valley).", "The undoped values hang on the gap, and the coefficient above all on the assumption that electrons and holes have the same relaxation time. At 600 and 900 K they hold only for a perfect crystal, since a real one's defects can outnumber so few carriers. At 600 K the coefficient can be tens of μV/K off, since the sums count no state over 18 kT from the Fermi level. At 300 K the gap is too wide for the sums to give them.", "A null Seebeck coefficient at one doping is where the Fermi level would lie over 0.5 eV beyond the gap, which wasn't calculated."], "on_the_method": {"known_error": "In our only tests with gaps over 1 eV in r²SCAN, on three oxides and TiCoSb, whose gaps reach 2.2 eV, it fell short of all 14 measured coefficients, typically by a third."}}, "run_times": {"this_property": ["r²SCAN+SOC single point with band energies, 4 runs (8 atoms, 4×4×4 k-mesh): from 10 s (bands at 15 k-points) to 30 s (bands at 94 k-points) on 16 vCPUs (AMD EPYC), summing to 82 s.", "BoltzTraP2, band interpolation and Boltzmann transport (8 atoms, 12 bands, 223 irreducible k-points): 11 s on 4 vCPUs (AMD EPYC).", "BoltzTraP2, band interpolation and search for valleys (8 atoms, 12 bands, 223 irreducible k-points): 8 s on 4 vCPUs (AMD EPYC).", "Together these used 23 vCPU-minutes."]}}